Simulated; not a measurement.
{"formula": "LuCuO2", "space_group": "P6_3/mmc", "property": "electronic permittivity and Born charges", "method": {"name": "HSE06 perturbation theory, with the ions held, on the structure from r²SCAN", "program": "our DFT code", "known_error": "In our tests of HSE06 on 19 crystals without moments, the electronic permittivity was typically 2% from the measured one, and at worst 35% too low."}, "notes": ["The indices and the reflectance, at normal incidence, hold well below the gap and above the vibrations, and the polarisability is by Clausius and Mossotti's relation. A single permittivity is a mean over directions, and the single index and the reflectance follow from the mean electronic permittivity. The principal indices are listed lowest first, and the birefringence is their spread.", "Tensors have x along a and y in the plane of a and b, and a Born tensor is that of the atom at its site's listed position, with a row for each direction of the field.", "The structure's stability wasn't tested in HSE06.", "The remaining notes are on the crystal's structure and ground state.", "r²SCAN binds monovalent Cu in oxides too weakly against divalent Cu and the metal, by about 0.1 eV for each Cu atom in our test against measurement. So it makes Cu₂O unstable against CuO and Cu, though the real one is stable.", "r²SCAN puts Cu's and Ag's filled d levels too high, so such a compound's gap is typically 0.8 to 1.5 eV too narrow, and can close."], "structure": {"cell": {"a": 3.427, "c": 11.379}, "sites": [["Lu", "2a", 0, 0, 0], ["Cu", "2c", "1/3", "2/3", 0.25], ["O", "4f", "1/3", "2/3", 0.0905]], "relaxed_in": "r²SCAN", "starting_structure": "a calculated one from the Alexandria database"}, "values": {"electronic_permittivity": 4.19, "refractive_index": 2.05, "principal_refractive_indices": [1.946, 2.096, 2.096], "birefringence": 0.15, "reflectance_below_the_gap": 0.118, "electronic_polarisability_Å3_per_formula_unit": 7.12, "electronic_permittivity_tensor": [[4.39, 0, 0], [0, 4.39, 0], [0, 0, 3.79]], "born_charges_e": [{"site": "Lu", "mean": 3.75, "tensor": [[4.07, 0, 0], [0, 4.07, 0], [0, 0, 3.11]]}, {"site": "Cu", "mean": 0.55, "tensor": [[0.14, 0, 0], [0, 0.14, 0], [0, 0, 1.35]]}, {"site": "O", "mean": -2.15, "tensor": [[-2.11, 0, 0], [0, -2.11, 0], [0, 0, -2.23]]}]}, "ground_state": {"method": "r²SCAN", "program": "our DFT code", "energy_above_hull_meV_per_atom": 31, "magnetic_order": "none"}, "notes_on_the_results": {"notes": ["The remaining notes are on the crystal's structure and ground state.", "An estimate puts this formula's other structure higher. It rests on a stored DFT result in VASP's r²SCAN, shifted by a fit to the scale of our DFT code's r²SCAN. Only the shift depends on a structure that a learned potential relaxed."]}, "run_times": {"this_property": ["Our DFT code, HSE06 single point (8 atoms, 50 k-points): 11 s on 16 vCPUs (AMD EPYC).", "Our DFT code, HSE06 DFPT permittivity and Born charges with their ground state (8 atoms, 50 k-points, 72-point k-mesh for the field's response in a reduced basis, 576-point k-mesh for the sum of the electric susceptibility, 32-point k-mesh for the exact exchange in that response): 7.5 min on 16 vCPUs (AMD EPYC).", "Together these used 2.1 vCPU-hours."]}}